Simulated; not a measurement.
{"formula": "EuSc2Se4", "space_group": "Pnma", "property": "Bader charges", "method": {"name": "r²SCAN, with Bader's analysis of the density", "program": "our DFT code", "known_error": "In our tests on over 100 crystals, our DFT code's and VASP's mean charges of an element differed by 0.01 e in the median, and by about 0.3 e at most, in perchlorates, where our DFT code's match a calculation with all the electrons."}, "notes": ["Sites are numbered by element in the order of the structure's list, and are given only where an element's atoms differ by 0.05 e or more.", "A Bader charge is not an oxidation state: in a salt it's usually smaller, and in an alloy it also counts how the atoms share the space.", "Our own script averages the atoms' charges, and gives any maximum of the density on a bond between two like atoms of a non-metal or metalloid to those atoms.", "The remaining notes are on the crystal's structure and ground state.", "r²SCAN can make the volume of a compound of divalent Eu 5% too small.", "r²SCAN puts europium's filled 4f states too high, so the real gap may be much wider than r²SCAN's.", "r²SCAN can choose the wrong magnetic order, or give one to a crystal that really has none."], "caution": "The crystal's structure or ground state is in some doubt; see the notes after the results.", "structure": {"cell": {"a": 12.142, "b": 3.938, "c": 14.238}, "sites": [["Eu", "4c", 0.2385, 0.25, 0.1688], ["Sc", "4c", 0.0565, 0.25, 0.3889], ["Sc", "4c", 0.0834, 0.25, 0.9037], ["Se", "4c", 0.0916, 0.25, 0.5747], ["Se", "4c", 0.2973, 0.25, 0.8366], ["Se", "4c", 0.3749, 0.25, 0.5308], ["Se", "4c", 0.4696, 0.25, 0.2851]], "relaxed_in": "r²SCAN", "starting_structure": "a calculated one from the Materials Project"}, "values": {"mean_charges_e": {"Eu": 1.49, "Sc": 1.81, "Se": -1.28}, "charges_of_unlike_sites_e": {"Se1": -1.26, "Se2": -1.31, "Se3": -1.28, "Se4": -1.25}, "mean_basin_volumes_Å3": {"Eu": 20.2, "Sc": 10.8, "Se": 32.1}}, "ground_state": {"method": "r²SCAN", "program": "our DFT code", "energy_above_hull_meV_per_atom": 0, "magnetic_order": "antiferromagnetic", "kind_of_order_is_decided_in_this_method": false}, "notes_on_the_results": {"notes": ["The remaining notes are on the crystal's structure and ground state.", "The magnetic order is undecided, since the lowest states are too close to rank with confidence."]}, "run_times": {"this_property": ["Our DFT code, r²SCAN single point with Bader charges (28 atoms, 56 k-points, spin-polarised): 4.0 min on 16 vCPUs (Intel Xeon)."]}}